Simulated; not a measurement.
{"fragment": "Ir(EtCp)(chd)", "formula": "IrC13H17", "covered_by": "O*, 14 in the cell, or 7.7 a nm²", "abbreviations": {"EtCp": "ethylcyclopentadienyl, C7H9", "chd": "1,3-cyclohexadiene, C6H8"}, "face": "Ir(211)", "about": "Part of a network of reactions for the thermal atomic layer deposition of Ir on itself. The slab was cut from the crystal at rev-vdW-DF2's lattice (a = 3.859 Å), and is 8.5 Å thick, with its lowest 50% of atoms held. It has (111) terraces three atoms wide, between (100) steps. In rev-vdW-DF2's tests of this slab with Cl, CO and an adatom, a finer k-mesh than the energies' moved an energy of adsorption by up to 0.008 eV (0.4%), a wider cell (where the site was the same) by 0.009 eV (0.5%), and more held layers by 0.02 eV (1.2%), where the percentages are of those energies' mean size.", "method": "Plane-wave PAW DFT in our DFT code. rev-vdW-DF2 made the structures and vibrations, from starts that learned potentials proposed, and r²SCAN+rVV10, optB88-vdW and RPBE are single points on those structures. optB88-vdW is close kin to rev-vdW-DF2, so their agreement shows little. RPBE has no dispersion, so it binds large fragments too weakly, to the slab and to each other. A star marks what is adsorbed. Energies are electronic, with no zero-point energy unless they say so. PET-MAD ran with D3 dispersion. The slab is Ir120, with its lowest 60 atoms held, in a cell of 1.82 nm² by 30 Å, with a dipole correction. Its k-mesh is 2×2 shifted for structures and 2×2 shifted for energies, which are extrapolated from a Gaussian smearing of 0.2 eV. Each energy had a search for lower electronic states. rev-vdW-DF2's also tested for a magnet, and the other methods have spin only where it found one. In a bond or a structure the slab's atoms are marked (s) and the layer's (l), and z is from the slab's highest atom under the layer alone. Atoms count as bonded within 1.22 times the sum of their covalent radii plus 0.1 Å, and hollows of different stacking aren't told apart. Wavenumbers are with the slab held still, so by the reduced mass the stretch of a bond to one of its atoms is too low, by up to about half where that atom is much the lighter. The layer is held still too, so the stretch of a heavy atom's bond to one of its light atoms can be several times too low. The layer's copies are spectators, and whatever the equation names is added to them. Every structure has that same count, which stay whole on the slab but are arranged anew, and its energy is taken against the layer alone, as its own search arranged it, which needn't be the lowest way. What is added can squeeze the spectators into the rest of a small cell, which can cost more than on a wide face at this coverage. Only a metal atom that is added, bare or in a complex, may bond to spectators, and not if one of its ligands is their like. Any other bond to one counts as another species, and so as another step. Whether such a layer would form, or last at a process's temperature, isn't tested here.", "the_layer_alone_in_rev-vdW-DF2": {"copies_by_their_bonds": {"O to 2 Ir": 10, "O to 3 Ir": 4}}, "known_errors": ["Against 9 binding energies of H, O and small molecules on Ru, Rh and Ir, derived from measurements, the mean absolute error was 0.33 eV (29% of the mean size) in rev-vdW-DF2, 0.49 (43%) in r²SCAN+rVV10, 0.33 (29%) in optB88-vdW and 0.29 (25%) in RPBE. In rev-vdW-DF2, all of them were too strong. RPBE's error is mostly that of NH₃ and two alkanes, which it binds too weakly or not at all. In rev-vdW-DF2, 7 differences between them of over 0.2 eV (0.61 on average) were 25% off, and 100% had the right sign. So rev-vdW-DF2 missed our pass mark (0.2 eV and 25%, with differences under 50% off and 85% right in sign). Trends between faces are barely tested. No measured case had a halogen, a precursor or a large ligand, or was on Mo or a compound.", "In all 26 whole reactions that were checked against tabulated enthalpies (of metal halides, carbonyls and RuO₄), all four methods put the way from the gaseous precursor to the film too far uphill, by a mean 1.6 to 1.9 eV a molecule (47% to 57% of the mean size). Their spread doesn't show this error, and how it's shared among the steps is unknown.", "That check is of clean faces. Among spectators only two values were checked, water's binding among O on Ru and CO's barrier to burning among O on Rh (with 0.44 of a layer, against the measured 0.5), and the mean absolute error was 0.18 eV (20% of the mean size) in rev-vdW-DF2, 0.33 (37%) in r²SCAN+rVV10, 0.18 (21%) in optB88-vdW and 0.27 (30%) in RPBE. These are too few for a pass.", "A lower arrangement may exist. A fragment that is no step's reactant has seldom had such a start.", "Of 161 random states and tops on covered faces, a search twice as long from another seed found one lower by over 0.1 eV for 29 (18%), by 1.12 eV at most, and only a higher one for 25. It found one for 1 of the 2 that had none.", "In 14 random cases with no spin in the narrower cells, VASP's r²SCAN+rVV10 gave the saddles' heights over their two ends within 0.008 eV of this program's on average (1.0% of their mean size), and 0.04 eV at worst."], "search": "The learned potential PET-MAD relaxed 56 starts, and then 32 changes to the lowest. The starts brought the free molecule down onto the layer or into a hole in it, or took its poses from the clean face, so a lower form may lie behind a barrier. Another learned potential relaxed the lowest again. DFT relaxed 6 of the proposed structures. The given state is from one that was taken from the path of a step.", "reaction": "Ir(EtCp)(chd)(g) → Ir(EtCp)(chd)*", "its_energy_eV": {"covered": {"rev-vdW-DF2": -2.12, "r²SCAN+rVV10": -3.32, "optB88-vdW": -1.96, "RPBE": 2.32, "range": "5.64 eV, 232% of their mean size (1.36 eV without RPBE)", "signs": "differ, but only by RPBE's"}, "clean": {"rev-vdW-DF2": -4.97, "r²SCAN+rVV10": -5.69, "optB88-vdW": -4.84, "RPBE": -1.91}}, "rise_from_the_clean_face_eV": {"rev-vdW-DF2": 2.85, "r²SCAN+rVV10": 2.36, "optB88-vdW": 2.88, "RPBE": 4.23, "range": "1.87 eV, 61% of their mean size (0.52 eV without RPBE)", "signs": "agree"}, "entrance": "PET-MAD pressed the molecule through the layer onto the slab and lifted it off in several ways, and DFT relaxed only the highest point of the lowest one or two, with the height of its centre held and springs that keep its bonds from stretching far, which can raise it. A point whose layer then moved by over 0.8 Å is passed over, so the easiest way in may be lower. It lay 2.1 Å from the slab, and at -0.77 eV against the free molecule in rev-vdW-DF2. So no clear barrier over the gas was seen, but the potential may hide one further in. In rev-vdW-DF2 it takes 2.5 eV/Å to hold it there, so it's on a steep slope, and the top lies elsewhere. The layer moved by up to 0.5 Å in that relaxation, so a point further in may lie higher.", "in_rev-vdW-DF2": {"bonded": "Ir to 5 Ir; C to 1 Ir (×6); H to 1 Ir", "bonded_on_the_clean_face": "Ir to 5 Ir; C to 1 Ir (×5)", "bonds_to_the_slab_Å": {"Ir1–Ir(s)": [2.69, 2.69, 2.71, 2.78, 2.84], "C9–Ir(s)": [2.25], "C10–Ir(s)": [2.21], "C14–Ir(s)": [2.13], "C16–Ir(s)": [2.15], "C27–Ir(s)": [2.4], "H28–Ir(s)": [1.86], "C30–Ir(s)": [2.17]}, "own_bonds_Å": {"C2–C6": 1.53, "C6–C9": 1.51, "C9–C10": 1.44, "Ir1–C12": 2.22, "C10–C12": 1.52, "C12–C14": 1.52, "C9–C16": 1.49, "C14–C16": 1.52, "Ir1–C18": 2.24, "Ir1–C20": 2.14, "C18–C20": 1.42, "Ir1–C22": 2.22, "C20–C22": 1.44, "C22–C24": 1.51, "C24–C27": 1.53, "C27–H28": 1.2, "C18–C30": 1.47, "C27–C30": 1.5}, "bader_charge_e": 0.37, "bader_charges_e": {"Ir1": 0.3, "C2": 0.02, "C6": 0.07, "C9": -0.08, "C10": -0.1, "C12": -0.08, "C14": -0.1, "C16": -0.09, "C18": -0.06, "C20": -0.08, "C22": -0.06, "C24": 0.06, "C27": -0.04, "C30": -0.1}, "work_function_eV": {"the_layer_alone": 6.82, "with_it": 5.06}, "wavenumbers_cm-1": "57 82 96 105 107 126 130 148 182 191 219 232 262 278 292 316 351 360 388 443 443 455 522 544 583 583 639 646 696 742 755 794 832 834 858 883 892 896 918 922 939 939 963 967 975 1005 1014 1021 1031 1049 1074 1095 1111 1113 1143 1150 1183 1189 1190 1222 1237 1243 1267 1296 1325 1329 1349 1357 1368 1407 1411 1423 1430 1439 1447 1523 2019 2877 2886 2892 2938 2953 2968 2990 2998 2999 3021 3028 3037 3049 3057 3061 3091", "to_the_nearest_spectators_Å": ["H31–O(l) 2.16", "H19–O(l) 2.41", "H26–O(l) 2.55"], "structure_Å": "Ir1 0.00 0.00 0.82; C2 6.68 -1.48 2.61; H3 7.42 -1.19 3.36; H4 7.03 -1.13 1.63; H5 6.64 -2.58 2.58; C6 5.32 -0.87 2.95; H7 5.41 0.23 3.01; H8 5.01 -1.20 3.96; C9 4.16 -1.18 2.04; C10 3.09 -0.25 1.80; H11 3.13 0.75 2.25; C12 1.78 -0.99 1.71; H13 1.45 -1.15 2.75; C14 2.22 -2.36 1.22; H15 1.53 -3.18 1.44; C16 3.65 -2.54 1.72; H17 3.85 -3.36 2.43; C18 -0.51 1.82 2.02; H19 0.09 2.72 1.82; C20 0.04 0.78 2.82; H21 1.03 0.88 3.26; C22 -0.77 -0.40 2.86; H23 -0.34 -1.31 3.30; C24 -2.26 -0.28 3.10; H25 -2.40 -0.13 4.19; H26 -2.77 -1.22 2.85; C27 -2.89 0.90 2.38; H28 -3.53 0.42 1.49; H29 -3.75 1.36 2.90; C30 -1.96 1.96 1.87; H31 -2.30 2.99 2.06; Ir(s) -0.42 1.40 -1.53; Ir(s) 0.11 -1.27 -1.54; Ir(s) 1.99 0.59 -0.89; Ir(s) -2.54 0.98 0.01; Ir(s) -1.96 -1.65 -0.05; Ir(s) 4.27 -0.38 -0.06; Ir(s) 2.53 -2.23 -0.88; Ir(s) 4.85 -3.00 0.00; O(l) -2.64 4.94 1.22; O(l) 1.31 4.46 0.68; O(l) -3.93 -2.00 0.72"}, "doubts": ["Some of these results are doubtful; see the notes after them."], "notes_on_the_results": {"doubts": ["Ir(EtCp)(chd)* has a ring that lies on the surface, and holds its Ir by only one carbon, so it's well on the way to splitting.", "Ir(EtCp)(chd)* on the clean face has a ring that lies on the slab, and holds its Ir by only one carbon, so it's well on the way to splitting."]}, "run_times": ["a search for a fragment's layers with the learned potential PET-MAD (158 atoms): 4,424 s on 16 vCPUs (AMD EPYC).", "anneals by molecular dynamics, and relaxations with a learned potential, and not DFT (134 atoms): 85 s on one shared H100.", "relaxations with a learned potential, and not DFT, 2 runs (134 to 165 atoms): 1 to 2 s each on one shared H100.", "rev-vdW-DF2 relaxation of a slab in our DFT code, 10 runs (134 to 165 atoms): 183 to 6,911 s each on 16 vCPUs (AMD EPYC, Intel Xeon).", "rev-vdW-DF2 single point on a slab in our DFT code, with a search for lower electronic states, 5 runs (134 atoms): 190 to 1,810 s each on 16 vCPUs (AMD EPYC, Intel Xeon).", "a search for a fragment's poses with the learned potential PET-MAD (151 atoms): 2,101 s on 16 vCPUs (AMD EPYC).", "a search for a fragment's poses among spectators with the learned potential PET-MAD (165 atoms): 1,675 s on 16 vCPUs (AMD EPYC).", "r²SCAN+rVV10 single point on a slab in our DFT code, with a search for lower electronic states, 4 runs (134 to 165 atoms): 473 to 606 s each on 16 vCPUs (AMD EPYC, Intel Xeon).", "optB88-vdW single point on a slab in our DFT code, with a search for lower electronic states, 4 runs (134 to 165 atoms): 163 to 206 s each on 16 vCPUs (AMD EPYC, Intel Xeon).", "RPBE single point on a slab in our DFT code, with a search for lower electronic states, 4 runs (134 to 165 atoms): 101 to 124 s each on 16 vCPUs (AMD EPYC, Intel Xeon).", "a run of our DFT code that needed more memory, 2 runs (165 atoms): 511 to 1,098 s each on 16 vCPUs (Intel Xeon).", "rev-vdW-DF2 single point on a slab in our DFT code, with a search for lower electronic states, 2 runs (165 atoms): 358 to 475 s each on 32 vCPUs (AMD EPYC, Intel Xeon).", "rev-vdW-DF2 force constants of an adsorbate by finite differences in our DFT code, 6 runs (165 atoms): 1,639 to 3,226 s each on 16 vCPUs (AMD EPYC, Intel Xeon).", "rev-vdW-DF2 relaxation with a molecule's height held in our DFT code, with the learned potential PET-MAD choosing the steps, 2 runs (165 atoms): 1,258 to 1,542 s each on 16 vCPUs (AMD EPYC)."]}